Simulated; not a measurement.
{"formula": "NbBr4", "space_group": "C2/m", "property": "surface energy and band edges", "of": {"face": "(0 0 1)", "termination": "2 Br, with Br at 0.86 Å beneath it as cut"}, "method": {"name": "r²SCAN+rVV10 on a slab, with HSE06 for the band edges that are marked so", "program": "dft", "known_error": "In our tests on ten faces, ionisation energies were on average 0.4 eV off in HSE06 and 0.8 in r²SCAN, and up to 1.1 and 1.7 too low (MgO), and seven faces' affinities 0.3 and 0.4 eV off on average, and up to 0.9 and 1.2; the surface energy is untested."}, "notes": ["Layers, chains or molecules can stay where the learned potential left them, with forces under the limit, so the outer atoms' moves are unsure.", "The cut breaks no bond between nearest neighbours.", "The slab is bare and stoichiometric. A learned potential (PET-OMat) chose its cut and starting positions, from which r²SCAN+rVV10 relaxed it, with its middle held. A reconstruction may have been missed."], "caution": "The crystal's structure or ground state is in some doubt; see the notes after the results.", "structure": {"cell": {"a": 12.381, "b": 7.158, "c": 8.668, "beta": 131.66}, "sites": [["Nb", "4g", 0, 0.2161, 0], ["Br", "4i", 0.2196, 0, 0.1794], ["Br", "4i", 0.3091, 0, 0.8431], ["Br", "8j", 0.0329, 0.2449, 0.3129]], "relaxed_in": "r²SCAN+rVV10", "starting_structure": "a measured one from the Crystallography Open Database", "slab": {"atoms": 30, "thickness_A": 19.4, "surface_cell": {"a": 7.16, "b": 7.15, "gamma": 120.0}}}, "values": {"surface_energy_J_per_m2": 0.12, "ionisation_energy_eV": 6.45, "electron_affinity_eV": 5.41, "ionisation_energy_hse06_eV": 6.91, "electron_affinity_hse06_eV": 5.15, "gap_at_face_eV": 1.05, "tensile_surface_stress_averaged_over_directions_N_per_m": 0.0, "outer_atoms_move_out_from_slab_middle_A": {"Br": 0.01}}, "ground_state": {"method": "r²SCAN+rVV10", "program": "dft", "energy_above_hull_meV_per_atom": 0, "magnetic_order": "none"}, "notes_on_the_results": {"notes": ["The remaining notes are on the crystal's structure and ground state.", "At its size, the gap in r²SCAN+rVV10 is typically 20 to 40% too narrow, by our tests, and can be under half the real one."]}, "run_times": {"this_property": ["The learned potential PET-OMat, first guess at the structure, which DFT may not use (10 atoms): 12 s on 4 vCPUs (AMD EPYC).", "The learned potential PET-OMat, screening and relaxations of candidate slabs, 3 runs (at most 128 atoms): from 42 s (1 face) to 7.1 min (14 faces) on 16 vCPUs, summing to 8.7 min.", "r²SCAN+rVV10 relaxation in a fixed cell, 6 runs (cell with vacuum): from 12 s (20 atoms, 9 k-points, 4 steps) to 30 s (50 atoms, 6 k-points, 2 steps) on 16 vCPUs (AMD EPYC), summing to 99 s.", "r²SCAN+rVV10 single point, 7 runs: from 9 s (10 atoms, 36 k-points) to 40 s (30 atoms, 4 k-points, cell with vacuum) on 4 vCPUs (AMD EPYC), summing to 2.2 min.", "r²SCAN+rVV10 single point, 5 runs (9 k-points, cell with vacuum): from 11 s (30 atoms) to 18 s (50 atoms) on 16 vCPUs (AMD EPYC), summing to 62 s.", "r²SCAN+rVV10 single point with band energies, 3 runs (9 k-points, cell with vacuum): from 17 s (30 atoms, bands at 13 k-points) to 32 s (50 atoms, bands at 16 k-points) on 16 vCPUs (AMD EPYC), summing to 73 s.", "r²SCAN+rVV10 single point with band energies, 2 runs (10 atoms, bands at 1 k-point): 8 s (3×3×3 k-mesh) and 10 s (63 k-points) on 4 vCPUs (AMD EPYC).", "HSE06 single point with band energies (10 atoms, 63 k-points, bands at 2 k-points): 26 s on 16 vCPUs (AMD EPYC).", "HSE06 single point, 3 runs (4 k-points, cell with vacuum): from 18 s (20 atoms) to 34 s (30 atoms) on 16 vCPUs (AMD EPYC), summing to 80 s.", "Together these used 4.0 vCPU-hours.", "These runs were for 3 cuts of its faces together."]}}